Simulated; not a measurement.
{"property": "core-level binding energies and their shifts (XPS)", "surface": "bare Co(0001)", "species": "MoCl5 (molybdenum pentachloride), adsorbed whole. Its Mo is bonded to 4 Co of the surface; 2 of its Cl are each bonded to 2 Co of the surface; 2 of its Cl are each bonded to 3 Co of the surface.", "structure_from": "r²SCAN+rVV10 in our DFT code relaxed it, after a search with a learned potential. It's the lowest structure found in which the adsorbate stays whole, but the search also met a lower product of a reaction. In that functional it lies at -4.73 eV from the clean slab and the free adsorbate.", "series": ["Core levels after adsorption of compounds of Mo on bare Co(0001), changing the ligands", "Core levels after adsorption of the compounds MCl5 on bare Co(0001), changing the central atom M", "Core levels after adsorption of MoCl5 on the close-packed faces of bare metals, changing the metal", "Core levels after adsorption of MoCl5 on the metals, nitrides and oxides that meet in selective deposition, changing the surface"], "slab": "The slab was cut from the bulk crystal, with 4 atomic layers. The lowest 2 are held at the bulk's places. Here its cell has 64 Co, Mo and 5 Cl in all, on 0.84 nm², which makes 1.19 of the added species per nm².", "definition": "A binding energy is the energy that takes one electron out of that atom's core shell, with the other electrons relaxed and the nuclei held, as in the main line of an X-ray photoelectron spectrum (XPS). It counts from the Fermi level. For a shift from a gas, the clean face's work function is added. A shift is this line less the other, so that a positive one is a higher binding energy. Its initial-state part is the change in the depth of the shell's Kohn–Sham level without a hole, and its final-state part is the rest, which is negative where the hole is better screened. Satellites, multiplets and vibrations are left out.", "method": "Plane-wave PAW DFT in VASP 6.6.1, in r²SCAN, RPBE and PBEsol, all on that one structure, with a cutoff of 450 eV, real-space projectors, Gaussian smearing of 0.15 eV, a shifted 3×3 mesh, and the Coulomb kernel cut off across the vacuum. The PAW files are Co, Mo_sv and Cl_GW. Each energy is the difference of two self-consistent total energies, with and without the hole (ΔSCF). The hole is spherical and has no spin, and the rest of the core is frozen. The runs are spin-polarised, with a free moment. The electron goes to the Fermi level. Our own classical correction, for a charge and its mirror image with the calculated dipole, takes out the repulsion of the hole's periodic images. Charges are Bader's, from critic2, and count the hole's own. They're only a rough guide to a shift, since a hole makes its atom's basin swell, and the border between two atoms of one element moves easily. So a species' gain of Bader electrons overstates what the hole draws from the slab, most of all where its atom is bonded to the surface. A bond here is a distance within about 0.4 Å of the sum of two covalent radii.", "scale": "The calculation gives only differences, so each functional is made to match one measured line of each element, which no shift depends on: Mo 3d5/2 at 227.9 eV from the Fermi level in molybdenum (as given by the X-Ray Data Booklet); Cl 2p3/2 at 207.39 eV in HCl gas (as given by Beach, 1985); Co 2p3/2 at 778.06 eV from the Fermi level in CoTe₂ (as given by Shelke et al., 2025).", "known_errors": "Our lab check was on faces of metals, clean and with atoms or small molecules. r²SCAN missed 19 measured shifts of the substrate's own top atoms by 0.07 eV on average, or 20% of their mean size (RPBE by 0.06 eV and PBEsol by 0.06 eV), and by 0.1 at most, and had the right sign in 15 of the 15 of 0.2 eV or more. It missed 34 binding energies by 0.20 eV on average, or 0.05% (RPBE by 0.26 eV and PBEsol by 0.27 eV), and by 0.7 at most. In a change of those from one species or surface to another it missed by 0.29 eV, or 23% of the changes' mean size. That met our own marks. It had no case like this one, with such a species on this sort of substrate, so these values' errors may be larger. A transition metal's own line in a compound is less sure: r²SCAN missed 6 measured shifts of Ti, Cr, Fe and Co between gases by 0.45 eV on average, or 18% (HSE06 by 0.30 eV). The scale of Mo and Co is set in a metallic crystal, and carries over to other materials less well. On such scales r²SCAN's binding energies of gases were off from measurements by -0.1 to +0.1 eV for Sn, -1.2 to -0.3 eV for Ti, -1.1 to -0.3 eV for Cr, +0.3 to +0.4 eV for Fe and +0.2 to +0.9 eV for Co (at most 0.3%), and no other element was tested. A distance between such a line and another element's has that error too, and shifts between like compounds should be surer. On the molecules by which we chose the PAW files, r²SCAN's shifts differed on average from those of all-electron PySCF, whose whole core relaxes, by 0.17 eV for Mo (3%; 4 molecules; 0.04 eV in the final-state part alone), 0.09 eV for Cl (3%; 7 molecules; 0.03 eV in the final-state part alone) and 0.04 eV for Co (5%; 2 molecules; 0.17 eV in the final-state part alone). In tests on Al, Cu or Ru, a line moved by 0.02 eV on average and 0.07 at most with the holes twice as far apart, at the same coverage (6 holes, in PBEsol); by 0.01 eV on average and 0.02 at most with a finer k-mesh (6 holes, in PBEsol); by 0.04 eV on average and 0.14 at most with a cutoff of 600 eV and exact projectors (6 holes, in r²SCAN). At the top of a tall species the holes' distance moved one by 0.11 eV. No thicker slab of a metal was tested. No shift of a surface species from a free molecule was checked against measurements, and such a one also has the error of the face's vacuum level. The lines are for this coverage, and include the field of the species in the other cells. In three PBEsol tests outside metals, a quarter of the coverage moved a line by 0.14 to 0.37 eV, or 14 to 27% of the species' change to the vacuum level. A line also depends on its structure: bonds 0.02 Å shorter moved one molecule's Hf 4f by 0.22 eV.", "substrate": {"about": "Its own lines are of a hole in a supercell of 36 atoms of the bulk crystal, at the slab's calculated lattice. The scales' crystals have lattices of their own, so even a pure metal's line can differ a little from the one that sets its scale.", "binding_energy_eV": {"Co 2p3/2": {"r²SCAN": 778.42, "RPBE": 778.29, "PBEsol": 778.35}}, "clean_face's_work_function_eV": {"r²SCAN": 5.01, "RPBE": 4.78, "PBEsol": 5.1}, "work_function_with_the_species_in_r²SCAN_eV": 5.51}, "lines": [{"line": "Mo 3d5/2", "atom": "Mo1", "which_is": "Mo in MoCl5, bonded to 5 Cl, and to 4 Co of the surface", "atoms_like_it_with_itself": 1, "bond_lengths_ang": {"Cl": [2.33, 2.5, 2.52, 2.55, 2.57], "surface Co": [2.57, 2.58, 2.94, 3.06]}, "height_over_the_clean_face's_outermost_heavy_atom_ang": 2.2, "doubt": "The atom has a moment, so its measured line is split by the hole's spin, and this is only about the mean of those parts. In r²SCAN, RPBE and PBEsol the moments change much with the hole, so that value may include a change of magnetic state.", "binding_energy_eV": {"r²SCAN": 228.23, "RPBE": 228.31, "PBEsol": 228.37}, "shifts": [{"from": "free Mo(CO)6's Mo bonded to 6 C", "eV": {"r²SCAN": -1.6, "RPBE": -1.61, "PBEsol": -1.32}, "initial-state_part_in_r²SCAN_eV": 2.03, "final-state_part_in_r²SCAN_eV": -3.63}], "in_r²SCAN": {"bader_charge_without_and_with_the_hole_e": [1.42, 0.99], "species'_gain_of_bader_electrons_with_the_hole": 1.25, "moment_without_and_with_the_hole_muB": [-2.04, 1.31], "correction_for_the_hole's_images_already_included_eV": -0.01}}, {"line": "Cl 2p3/2", "atom": "Cl2", "which_is": "Cl in MoCl5, bonded to Mo, and to 3 Co of the surface", "atoms_like_it_with_itself": 2, "bond_lengths_ang": {"Mo": [2.52], "surface Co": [2.4, 2.56, 2.57]}, "height_over_the_clean_face's_outermost_heavy_atom_ang": 2.1, "binding_energy_eV": {"r²SCAN": 199.04, "RPBE": 199.0, "PBEsol": 199.02}, "shifts": [{"from": "free HCl's Cl bonded to H", "eV": {"r²SCAN": -3.33, "RPBE": -3.6, "PBEsol": -3.26}, "initial-state_part_in_r²SCAN_eV": 1.1, "final-state_part_in_r²SCAN_eV": -4.43}], "in_r²SCAN": {"bader_charge_without_and_with_the_hole_e": [-0.55, -0.05], "species'_gain_of_bader_electrons_with_the_hole": 0.63, "range_of_the_like_atoms'_initial-state_shifts_from_this_one_eV": [0.0, 0.09], "correction_for_the_hole's_images_already_included_eV": -0.01}}, {"line": "Cl 2p3/2", "atom": "Cl3", "which_is": "Cl in MoCl5, bonded to Mo, and to 2 Co of the surface", "atoms_like_it_with_itself": 2, "bond_lengths_ang": {"Mo": [2.57], "surface Co": [2.33, 2.52]}, "height_over_the_clean_face's_outermost_heavy_atom_ang": 2.2, "binding_energy_eV": {"r²SCAN": 198.86, "RPBE": 198.85, "PBEsol": 198.88}, "shifts": [{"from": "free HCl's Cl bonded to H", "eV": {"r²SCAN": -3.51, "RPBE": -3.76, "PBEsol": -3.41}, "initial-state_part_in_r²SCAN_eV": 0.88, "final-state_part_in_r²SCAN_eV": -4.39}], "in_r²SCAN": {"bader_charge_without_and_with_the_hole_e": [-0.55, -0.04], "species'_gain_of_bader_electrons_with_the_hole": 0.64, "range_of_the_like_atoms'_initial-state_shifts_from_this_one_eV": [0.0, 0.06], "correction_for_the_hole's_images_already_included_eV": -0.01}}, {"line": "Cl 2p3/2", "atom": "Cl4", "which_is": "Cl in MoCl5, bonded to Mo", "atoms_like_it_with_itself": 1, "bond_lengths_ang": {"Mo": [2.33]}, "height_over_the_clean_face's_outermost_heavy_atom_ang": 4.5, "doubt": "The hole draws much of an electron from the slab, although it lies over 4 Å above the surface. That state may be weak in a spectrum, whose main line would then lie higher.", "binding_energy_eV": {"r²SCAN": 197.56, "RPBE": 197.61, "PBEsol": 197.64}, "shifts": [{"from": "free HCl's Cl bonded to H", "eV": {"r²SCAN": -4.81, "RPBE": -5.0, "PBEsol": -4.64}, "initial-state_part_in_r²SCAN_eV": -0.85, "final-state_part_in_r²SCAN_eV": -3.96}], "in_r²SCAN": {"bader_charge_without_and_with_the_hole_e": [-0.52, 0.01], "species'_gain_of_bader_electrons_with_the_hole": 0.86, "correction_for_the_hole's_images_already_included_eV": -0.14}}, {"line": "Co 2p3/2", "atom": "Co5", "which_is": "surface Co bonded to 9 Co, and to Cl and Mo of the species", "atoms_like_it_with_itself": 4, "bond_lengths_ang": {"Co": "2.41 to 2.51", "species Cl": [2.36], "species Mo": [2.94]}, "height_over_the_clean_face's_outermost_heavy_atom_ang": 0.1, "doubt": "The atom has a moment, so its measured line is split by the hole's spin, and this is only about the mean of those parts.", "binding_energy_eV": {"r²SCAN": 778.22, "RPBE": 778.12, "PBEsol": 778.18}, "shifts": [{"from": "the substrate's own line", "eV": {"r²SCAN": -0.2, "RPBE": -0.18, "PBEsol": -0.17}, "initial-state_part_in_r²SCAN_eV": -0.14, "final-state_part_in_r²SCAN_eV": -0.06}], "in_r²SCAN": {"bader_charge_without_and_with_the_hole_e": [0.1, -0.01], "moment_without_and_with_the_hole_muB": [1.77, 0.44], "range_of_the_like_atoms'_initial-state_shifts_from_this_one_eV": [0.0, 0.08], "correction_for_the_hole's_images_already_included_eV": 0.0}}, {"line": "Co 2p3/2", "atom": "Co6", "which_is": "surface Co bonded to 9 Co, and to Cl of the species", "atoms_like_it_with_itself": 6, "bond_lengths_ang": {"Co": "2.41 to 2.51", "species Cl": [2.57]}, "height_over_the_clean_face's_outermost_heavy_atom_ang": 0.1, "doubt": "The atom has a moment, so its measured line is split by the hole's spin, and this is only about the mean of those parts.", "binding_energy_eV": {"r²SCAN": 778.22, "RPBE": 778.05, "PBEsol": 778.11}, "shifts": [{"from": "the substrate's own line", "eV": {"r²SCAN": -0.2, "RPBE": -0.25, "PBEsol": -0.24}, "initial-state_part_in_r²SCAN_eV": -0.18, "final-state_part_in_r²SCAN_eV": -0.02}], "in_r²SCAN": {"bader_charge_without_and_with_the_hole_e": [0.1, -0.01], "moment_without_and_with_the_hole_muB": [1.88, 0.52], "range_of_the_like_atoms'_initial-state_shifts_from_this_one_eV": [-0.03, 0.04], "correction_for_the_hole's_images_already_included_eV": 0.0}}], "agreement_of_the_functionals": {"shifts_whose_sign_they_agree_on": 6, "shifts_whose_sign_they_disagree_on": 0, "their_mean_span": "0.24 eV, or 10% of the shifts' mean size"}, "clean_face's_top_atoms'_binding_energies_in_r²SCAN_eV": ["Co bonded to 9 Co, 0.0 Å deep: 778.28", "Co bonded to 12 Co, 1.9 Å deep: 778.47"], "structure": {"about": "In Å, with z along the outward normal. The atoms with lines are numbered, and the rest of the species and the slab's nearest atoms follow.", "cell_ang": [[9.853, 0.0, 0.0], [-4.927, 8.533, 0.0], [0.0, 0.0, 21.0]], "atoms": ["Mo1 0.00 0.00 0.00", "Cl2 2.40 -0.74 -0.09", "Cl3 1.04 2.35 -0.03", "Cl4 -0.04 0.12 2.33", "Co5 -0.03 -2.05 -2.11", "Co6 -2.44 -2.06 -2.10", "Cl -1.01 -2.29 0.02", "Cl -2.40 0.86 -0.16", "Co 0.02 2.21 -2.12", "Co 2.47 -2.06 -2.10", "Co -1.23 -1.33 -4.09", "Co -2.47 -3.46 -4.09", "Co -2.48 2.27 -2.12", "Co 0.00 -3.46 -4.10", "Co 1.23 -1.36 -4.10", "Co -3.72 -4.15 -2.19", "Co -4.89 -2.05 -2.22", "Co -1.21 -4.19 -2.19", "Co -3.68 -1.32 -4.10", "Co 1.28 0.06 -2.24", "Co 1.25 -4.18 -2.22", "Co -1.25 0.14 -2.25", "Co -3.71 0.08 -2.13", "Co 2.46 2.24 -2.10", "Co 3.71 0.08 -2.14", "Co 0.01 0.80 -4.13", "Co 2.47 -3.46 -4.12", "Co -4.93 -3.47 -4.13", "Co -2.49 0.83 -4.11", "Co -0.02 -6.31 -2.21"]}, "run_times": ["the ground state of a slab in VASP, in PBEsol and then RPBE and then r²SCAN (70 atoms): 5,540 s on 16 vCPUs (AMD EPYC).", "a core hole of a slab in VASP, in PBEsol and then RPBE and then r²SCAN, 6 runs (70 atoms): 4,185 to 10,834 s each on 16 vCPUs (AMD EPYC, Intel Xeon)."]}